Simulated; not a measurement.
{"formula": "YFe4B", "space_group": "P6/mmm", "property": "magnetocrystalline anisotropy and orbital moments", "method": {"name": "r²SCAN with spin–orbit coupling, in the projected form, by second variation, summed by tetrahedra, without the spins' canting", "program": "dft", "known_error": "On 20 ferromagnetic metals in our tests, given their measured structures and orders, it had the measured easy direction for 16 and the anisotropy constant within a factor of two for 10, but another order can reverse its sign. r²SCAN has no unique form for spins that can tilt. On 60 random magnets with small cells, in the DFT code but with smearing, older PAW data and coarser k-meshes, the spin–orbit part in its multicollinear form, which we trust less, differed from the projected form's by a median of 21%, and had the other sign for 6."}, "notes": ["The anisotropy is for 0 K, and includes the dipolar energy. We haven't tested the orbital moments against measurements.", "An element's sites are numbered as they come in the structure.", "The remaining notes are on the crystal's structure and ground state.", "r²SCAN puts the magnetic metals Cr, Fe and Co too low in energy beside many of their compounds, so one that has been made can seem unstable, most of all where that element is among its competing phases.", "r²SCAN can give a metal moments that are too large, or that the real one lacks, and can choose the wrong order."], "values": {"anisotropy_constant_MJ_per_m3": -1.23, "anisotropy_energy_meV_per_magnetic_atom": -0.15, "easy_plane_at_right_angles_to": "c", "direction_is_clear_of_the_k_point_error": true, "field_that_turns_it_out_of_the_plane_T": 2.5, "spin_magnetisation_T": 1.25, "orbital_moments_μB": {"spins along c": {"Y1": -0.007, "Y2": 0.0, "Fe1": 0.035, "Fe2": 0.048}, "spins along a": {"Y1": -0.006, "Y2": -0.012, "Fe1": 0.051, "Fe2": 0.048}}}, "structure": {"cell": {"a": 5.077, "c": 7.054}, "sites": [["Y", "1a", 0, 0, 0], ["Y", "1b", 0, 0, 0.5], ["Fe", "2c", "1/3", "2/3", 0], ["Fe", "6i", 0.5, 0, 0.2852], ["B", "2d", "1/3", "2/3", 0.5]], "relaxed_in": "r²SCAN", "starting_structure": "a calculated one from the Open Quantum Materials Database"}, "ground_state": {"method": "r²SCAN", "program": "dft", "energy_above_hull_meV_per_atom": 22, "magnetic_order": "ferromagnetic"}, "notes_on_the_results": {"notes": ["Spin–orbit coupling is added to the collinear state by second variation. In r²SCAN the spin moments within atomic spheres are Y1 −0.31, Y2 −0.28, Fe1 2.80, Fe2 2.26, B −0.20 μB. The magnetic atoms are taken to be those of Fe1 and Fe2.", "The spins lie in the plane at right angles to c. Along c they cost 0.152 meV per magnetic atom more, so K = −1.23 MJ/m³, to within about 0.02 from the k-points and how they are summed.", "In meV per magnetic atom, the energy along a less that along c is made of −0.159 from spin–orbit coupling in second variation with smearing, −0.005 from removing the smearing and +0.013 from the dipolar fields between the atoms (without a sample's shape). Half the change in each element's spin–orbit energy is Y −0.007, Fe −0.150, B +0.000. That splits what two elements cause together equally between them, and would add up to the first part if second order were exact.", "Orbital moments are means over a site's atoms, projected on orthogonalised (Löwdin) atomic orbitals, in second variation, and positive where parallel to the atom's spin.", "As a magnet it has no easy axis, and so no magnetic hardness.", "The dipolar part is summed over the spin density of the run without spin–orbit coupling. It leaves out each atom's field on itself, taking an atom to be all the points that lie nearest to it. With touching spheres as the atoms, it would be +0.015 meV per magnetic atom, in place of +0.013.", "In its projected form, r²SCAN sees the spin density only along the direction that is being tested, so a tilt of the spins away from that direction has no exchange field. Symmetry lets the spins cant when they lie along some of these directions. The projected form leaves out the energy of that canting, which can exceed the whole anisotropy, and reverse its sign.", "The finest k-mesh has 3,072 points. The directions' energies are summed on it by tetrahedra, which have no smearing but converge more slowly with the k-mesh. The density, the spin and orbital moments and the elements' shares have a Gaussian smearing of 0.1 eV. The PAW data and the cutoff, of 561 eV, are the defaults of the DFT code."]}, "run_times": {"this_property": ["r²SCAN single point (12 atoms, 384 k-points, spin-polarised): 42 s on 4 vCPUs (Intel Xeon).", "NumPy and SciPy, dipolar sum over the spin density: 12 s on 4 vCPUs (Intel Xeon).", "r²SCAN single point with force-theorem magnetic anisotropy, continued from the converged state (12 atoms, 384 k-points, 3,072-point k-mesh for the non-self-consistent bands, spin-polarised): 6.9 min on 4 vCPUs (Intel Xeon).", "Together these used 31 vCPU-minutes."]}}